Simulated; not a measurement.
{"formula": "Na2AuInCl6", "space_group": "P1", "property": "Mössbauer parameters", "of": {"nucleus": "197Au"}, "method": {"name": "r²SCAN+rVV10", "program": "dft", "known_error": "Those of linear gold(I) were 11 to 38% too small, and those of square-planar gold(III) up to 1.9 mm/s off, most of all where the measured one is near zero."}, "notes": ["Spin–orbit coupling is left out, which can move the gradients at and beside Au and In. In our tests it moved some heavy elements' by next to nothing, and Bi's in Bi₂Se₃ by over half.", "The remaining notes are on the crystal's structure and ground state.", "In our tests on compounds of Rh, Ir, Pd, Pt or Au with oxygen or a halogen, the gap in r²SCAN+rVV10 was typically 30 to 50% narrower than HSE06's, which may itself be too wide.", "With spin–orbit coupling a gap in r²SCAN+rVV10 is usually too narrow, so it needn't be nearer the real one than the gap without."], "values": {"sites": {"Au": {"isomer_shift_mm_per_s": null, "quadrupole_splitting_mm_per_s": -3.77, "Vzz_1e21_V_per_m2": -35.3, "asymmetry": 0.21, "Vzz_axis": "towards a neighbouring Cl"}}}, "structure": {"cell": {"a": 6.781, "b": 6.819, "c": 7.129, "alpha": 62.49, "beta": 64.99, "gamma": 62.42}, "sites": [["Na", "1a", 0, 0, 0], ["Na", "1a", 0.4334, 0.4871, 0.5764], ["Au", "1a", 0.2255, 0.1292, 0.2376], ["In", "1a", 0.6543, 0.6795, 0.9495], ["Cl", "1a", 0.0206, 0.7637, 0.763], ["Cl", "1a", 0.2999, 0.5835, 0.2138], ["Cl", "1a", 0.4186, 0.0441, 0.7255], ["Cl", "1a", 0.5994, 0.8823, 0.2282], ["Cl", "1a", 0.7608, 0.4209, 0.7444], ["Cl", "1a", 0.8403, 0.2988, 0.2575]], "relaxed_in": "r²SCAN+rVV10", "starting_structure": "a calculated one from the Alexandria database"}, "ground_state": {"method": "r²SCAN+rVV10", "program": "dft", "energy_above_hull_meV_per_atom": 53, "magnetic_order": "none"}, "notes_on_the_results": {"notes": ["The parameters are for atoms at rest. Velocities are for the γ ray of 77.3 keV. The splitting has the sign of eQVzz, for the ground level's tabulated quadrupole moment Q of +547 mb (Stone, IAEA, INDC(NDS)-0833, 2021).", "At Au the isomer shift comes out as −0.70 mm/s.", "By Löwdin's projections in the DFT code, Au's d orbitals hold 9.73 electrons, and dxy + dx²−y² − (dxz + dyz)/2 − dz² is +0.24, with z along the axis of Vzz. These counts move charge from anions to cations, so they compare only between sites with like neighbours, and to about 0.03 electron. A positive imbalance makes Vzz more positive, but uneven p orbitals, which aren't counted, often outweigh it.", "The isomer shift is against a source in Pt, from the density at the nucleus by a straight line that is fitted to the measured shifts of 12 sites. It misses those by nearly a fifth of their range, so the shift isn't given as a value."]}, "run_times": {"this_property": ["r²SCAN+rVV10 single point with electric field gradients (10 atoms, 180 k-points): 44 s on 4 vCPUs (Intel Xeon).", "r²SCAN+rVV10 single point (10 atoms, 180 k-points): 22 s on 16 vCPUs (Intel Xeon).", "Together these used 8.8 vCPU-minutes."]}}